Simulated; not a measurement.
{"step": "SiClF2* → SiClF* + F*", "face": "Ti₅Si₃(0001)", "about": "Part of a network of reactions for the thermal atomic layer deposition of Ti5Si3 on itself. The slab was cut from the crystal at rev-vdW-DF2's lattice (a = 7.444, c = 5.105 Å), and is 7.7 Å thick, with its lowest 53% of atoms held and Si and Ti outermost. In rev-vdW-DF2 it had the lowest surface energy of 13 endings of 3 low-index faces that aren't polar, each in its smallest cell, at chemical potentials midway between those of the film's equilibria with its two neighbouring solids. It's a magnet in rev-vdW-DF2, with up to 0.3 μB on an atom, and the learned potentials that proposed its structures take no spin. In rev-vdW-DF2's tests of this slab with Cl, CO and an adatom, a finer k-mesh than the energies' moved an energy of adsorption by up to 0.005 eV (0.2%), and more held layers by 0.08 eV (3.8%), where the percentages are of those energies' mean size. The moments lie in the slab's held underside, and the calculated crystal has none. They vary by a few μB a cell with the method and the k-mesh, at little cost in energy. r²SCAN+rVV10 would make the clean slab a stronger magnet, and 10 meV an atom lower than without spin, but that state isn't used.", "method": "Plane-wave PAW DFT in our DFT code. rev-vdW-DF2 made the structures and vibrations, from starts that learned potentials proposed, and r²SCAN+rVV10, optB88-vdW and RPBE are single points on those structures. optB88-vdW is close kin to rev-vdW-DF2, so their agreement shows little, and RPBE has no dispersion, so it binds large fragments too weakly. A star marks what is adsorbed. Each fragment is alone in its cell on a clean face, where a film that grows is crowded and rough. Energies are electronic, with no zero-point energy unless they say so. The slab is Ti54Si36, with its lowest 48 atoms held, in a cell of 1.44 nm² by 25 Å, with a dipole correction. Its k-mesh is 2×2 shifted for structures and 3×3 shifted for energies, which are extrapolated from a Gaussian smearing of 0.2 eV. Each energy had a search for lower electronic states. rev-vdW-DF2's also tested for a magnet, and the other methods have spin only where it found one. Wavenumbers are with the slab held still, so by the reduced mass the stretch of a bond to one of its atoms is too low, by up to about half where that atom is much the lighter. Reactants and products are each at their lowest found, and apart, from runs that aren't among those timed here. Atoms count as bonded within 1.22 times the sum of their covalent radii plus 0.1 Å, and hollows of different stacking aren't told apart.", "search": "The learned potential PET-MAD began 18 scans and 40 guesses with the bonds half made, and refined the lowest, which it also tried at 24 other places. Another learned potential climbed from 32 copies of the lowest tops. DFT tried 4 of the lowest paths, and a lower one may exist. Moves between sites and conformers are taken to be faster than the step. One calculator jumped between all these structures, which is the likely cause of any warning on its trajectory's energy.", "known_errors": ["Against 15 barriers of small molecules on Ru, Rh, Ir and NiAl, derived from measurements (three are those of functionals that match molecular beams, one of them RPBE), the mean absolute error was 0.41 eV (46% of the mean size) in rev-vdW-DF2, 0.50 (55%) in r²SCAN+rVV10, 0.35 (39%) in optB88-vdW and 0.16 (18%) in RPBE. On average rev-vdW-DF2 put the 7 from the gas 0.56 eV (77%) too low, the 5 splittings on the surface 0.29 eV (31%) too low and the 3 recombinations 0.28 eV (22%) too high. In rev-vdW-DF2, 29 differences between them of over 0.2 eV (0.87 on average) were 58% off, and 86% had the right sign. So rev-vdW-DF2 missed our pass mark (0.2 eV and 25%, with differences under 50% off and 85% right in sign). RPBE met it. Trends between faces are barely tested. No measured case had a halogen, a precursor or a large ligand, or was on Mo or a silicide.", "A random 162 steps were searched again on PET-MAD alone, about three times as hard and from another seed. In rev-vdW-DF2 its top was over 0.1 eV lower (about 14% of a typical barrier) in 24, and that much higher in 11. Only 10 of the lower ones were converged saddles that lead to the products, and those were at most 0.5 eV lower.", "As a test of the program alone, VASP made r²SCAN+rVV10 single points on the same structures for 1099 steps of smaller fragments without spin. Its barriers differed from our DFT code's by a mean 0.004 eV (0.6% of their mean size), and by at most 0.03."], "outcome": "In DFT a rough band between a minimum of the reactants and one of the products showed no saddle above both, so the top is the highest minimum on it.", "top_above_the_reactants_eV": {"rev-vdW-DF2": 0.49, "r²SCAN+rVV10": 0.63, "optB88-vdW": 0.48, "RPBE": 0.49, "range": "0.15 eV, 29% of their mean size (0.15 eV without RPBE)"}, "reaction_energy_eV": {"rev-vdW-DF2": -1.06, "r²SCAN+rVV10": -1.02, "optB88-vdW": -1.05, "RPBE": -0.73, "range": "0.33 eV, 34% of their mean size (0.04 eV without RPBE)", "signs": "agree"}, "rates": {"about": "By transition-state theory, at kT/h over the highest in free energy of the top and the two sides, with no tunnelling, diffusion or count of equivalent paths. Where two fragments meet, a constant is per site, and is to be multiplied by both coverages. The adsorbate's atoms vibrate harmonically on a rigid slab, with imaginary modes and those under 50 cm⁻¹ raised to that, which understates the entropy of what is loosely bound.", "°C": [200, 300, 400], "forward": {"rev-vdW-DF2_zero_point_change_to_the_top_eV": -0.02, "rev-vdW-DF2_prefactor_over_the_top_at_300_°C_per_s": "4.1e+13", "log10_rate_constant_per_s": {"rev-vdW-DF2": [8.6, 9.6, 10.2], "r²SCAN+rVV10": [7.1, 8.3, 9.2], "optB88-vdW": [8.6, 9.6, 10.3], "RPBE": [8.5, 9.5, 10.2], "range": [1.5, 1.3, 1.1], "range_without_RPBE": [1.5, 1.3, 1.1]}}, "backward": {"rev-vdW-DF2_zero_point_change_to_the_top_eV": -0.01, "rev-vdW-DF2_prefactor_over_the_top_at_300_°C_per_s": "1.7e+14", "log10_rate_constant_per_s": {"rev-vdW-DF2": [-2.3, 0.7, 2.8], "r²SCAN+rVV10": [-3.4, -0.3, 2.0], "optB88-vdW": [-2.2, 0.8, 2.9], "RPBE": [1.2, 3.6, 5.2], "range": [4.6, 3.9, 3.2], "range_without_RPBE": [1.2, 1.1, 0.9]}}}, "in_rev-vdW-DF2": {"apart": {"SiClF2*": "Si to 3 Ti; F to 1 Ti; Cl to 1 Ti", "F*": "F to 3 Ti", "SiClF*": "F to 1 Ti; Si to 3 Ti; Cl to 1 Ti"}, "along_the_path": {"before": {"eV_against_the_top_on_the_structures_mesh": -0.5, "parting_F1–Si2_Å": 1.68, "bonded": "F to 1 Ti; Si to 3 Ti; Cl to 1 Ti"}, "top": {"eV_against_the_top_on_the_structures_mesh": 0.0, "parting_F1–Si2_Å": 2.65, "bonded": "F to 1 Ti; Si to 3 Ti; Cl to 1 Ti"}, "after": {"eV_against_the_top_on_the_structures_mesh": 0.0, "parting_F1–Si2_Å": 2.65, "bonded": "F to 1 Ti; Si to 3 Ti; Cl to 1 Ti"}}, "at_the_top": {"bonds_to_the_slab_Å": {"F1–Ti(s)": [1.81], "Si2–Ti(s)": [2.39, 2.89, 2.95], "Cl4–Ti(s)": [2.5]}, "own_bonds_Å": {"Si2–F3": 1.61, "Si2–Cl4": 2.24}, "bader_charge_e": -1.25, "bader_charges_e": {"F1": -0.66, "Si2": 0.95, "F3": -0.85, "Cl4": -0.7}, "work_function_eV": {"clean": 4.54, "with_it": 5.08}, "d_band_centre_of_the_bonded_atoms_when_clean_eV": 0.95, "moment_of_the_cell_μB": {"clean": 2.07, "with_it": 1.24}, "largest_move_of_a_slab_atom_Å": 0.38, "wavenumbers_cm-1": "55 75 89 108 132 154 194 203 259 355 543 834", "structure_Å": "F1 0.00 0.00 1.97; Si2 0.57 2.58 1.89; F3 1.00 2.16 3.38; Cl4 -1.54 3.11 2.44; Ti(s) 0.08 0.24 0.17; Ti(s) -1.53 3.00 -0.05; Ti(s) 1.61 2.96 -0.23"}}, "notes": ["Another path has a saddle in rev-vdW-DF2, at +0.49 eV from this top."], "doubts": ["Some of these results are doubtful; see the notes after them."], "notes_on_the_results": {"doubts": ["SiClF2* has no spin in r²SCAN+rVV10, which would make the slab a stronger magnet. Its energy includes rev-vdW-DF2's change with spin less the clean slab's, of -0.01 eV.", "SiClF2* had the program's warning on its electronic state: unconfirmed state.", "F* has no spin in r²SCAN+rVV10, which would make the slab a stronger magnet. Its energy includes rev-vdW-DF2's change with spin less the clean slab's, of -0.04 eV.", "F* had the program's warning on its electronic state: changed order, unconfirmed state.", "SiClF* has no spin in r²SCAN+rVV10, which would make the slab a stronger magnet. Its energy includes rev-vdW-DF2's change with spin less the clean slab's, of -0.01 eV.", "SiClF* had the program's warning on its electronic state: unconfirmed state.", "The top has no spin in r²SCAN+rVV10, which would make the slab a stronger magnet. Its energy includes rev-vdW-DF2's change with spin less the clean slab's, of -0.01 eV.", "The top had the program's warning on its electronic state: unconfirmed state."]}, "run_times": ["a search for a fragment's poses with the learned potential PET-MAD (94 atoms): 777 s on 16 vCPUs (Intel Xeon).", "a search for a step's saddles with the learned potential PET-MAD (94 atoms): 1,292 s on 16 vCPUs (AMD EPYC).", "rev-vdW-DF2 search for a saddle and its ends in our DFT code, with the learned potential PET-MAD choosing the steps, 2 runs (94 atoms): 2,832 to 10,725 s each on 16 vCPUs (Intel Xeon).", "rev-vdW-DF2 relaxation of a slab in our DFT code (90 atoms): 360 s on 16 vCPUs (AMD EPYC).", "rev-vdW-DF2 single point on a slab in our DFT code, with a search for lower electronic states, 5 runs (90 to 94 atoms): 38 to 9,352 s each on 16 vCPUs (AMD EPYC, Intel Xeon).", "r²SCAN+rVV10 single point on a slab in our DFT code, with a search for lower electronic states, 2 runs (90 to 94 atoms): 334 to 414 s each on 16 vCPUs (Intel Xeon).", "optB88-vdW single point on a slab in our DFT code, with a search for lower electronic states, 2 runs (90 to 94 atoms): 889 to 4,176 s each on 16 vCPUs (AMD EPYC, Intel Xeon).", "RPBE single point on a slab in our DFT code, with a search for lower electronic states, 2 runs (90 to 94 atoms): 1,149 to 1,175 s each on 16 vCPUs (AMD EPYC).", "searches for saddles and their ends with a learned potential, and not DFT (94 atoms): 22 s on one shared H100.", "rev-vdW-DF2 force constants of an adsorbate by finite differences in our DFT code (94 atoms): 2,955 s on 16 vCPUs (Intel Xeon)."]}